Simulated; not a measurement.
{"what": "Modifying a surface, as before an etch: O replaced by 2 F, on bare amorphous InGaZnO₄", "coverage": "4 exchanges in the cell, which is 3.4 per nm²", "series": "The coverage changes, through 1, 2, 4, 7 and 9 in the cell.", "method": "Plane-wave PAW DFT in our DFT code, with a smooth cutoff centred on 570 eV, a Γ-centred 2×2 mesh, a dipole correction, and Gaussian smearing of 0.02 eV, extrapolated to zero. Slabs and gases were relaxed in r²SCAN+rVV10. RPBE, rev-vdW-DF2 and HSE06 are single points on the r²SCAN+rVV10 structures and lattice, and of those only rev-vdW-DF2 has dispersion. The cell keeps the untreated lattice, so a modified layer can be strained. Energies have no zero-point, thermal or spin–orbit terms, and none is a barrier. Each slab's energy had a search for lower electronic states, spin-polarised ones included (a lighter one in HSE06). Each gas is the lowest of a few shapes, in each functional's own lowest spin, which needn't be the measured ground state.", "starting_surface": "Ga₁₂In₁₂Zn₁₂H₆O₅₁, over 116.4 Å². The slab was cut from a glass that the learned potential PET-MAD-S 1.6 quenched from the melt, and that r²SCAN+rVV10 relaxed to zero stress. Its lower part is held, and carries three split water molecules. That potential placed the water, and annealed the slab, and r²SCAN+rVV10 then chose among several forms. This is one patch of 1.2 nm² of one glass, whose sites differ from each other and from other patches'.", "search": "Basin hopping with short anneals, on the learned potentials PET-MAD-XS and PET-MAD-S (1.6), which have no spin, tried 7,476 structures, with the added atoms on the surface, in its bonds and beneath it. From the lowest, 200 more were tried on another learned potential. The lowest structures from other starting surfaces and with other added elements were also tried here, first on a learned potential. The structure shown was missed by this coverage's own search, and taken from a slab with the same free atoms, which had been reached from another starting surface. The surface's own atoms could move, but none was added or lost beyond the exchange, which fixes only the net composition. A structure didn't count if a molecule had come off, if two like added atoms had bonded, if one lay among the held atoms, or if it stood over 6 Å above the starting top. DFT calculated 19 of them and relaxed 15, with PET-MAD-S choosing the optimiser's steps. The lowest in this cell needn't be the real surface's form, nor one that it can reach.", "known_errors": "This surface's values haven't been checked against measurements. On elemental metals, r²SCAN+rVV10 overbound 14 measured adatoms by a mean 12% of their bonds (0.41 eV), and RPBE erred by 5%. Against nine measured enthalpies of reactions among main-group gases, the bare electronic energies were off by a mean 2% (0.16 eV) in r²SCAN+rVV10, 8% in RPBE, 5% in rev-vdW-DF2 and 2% in HSE06. Against four of tungsten's fluorides, which also lack spin–orbit coupling, r²SCAN+rVV10 overbound by a mean 7% (0.9 eV). Removal energies haven't been checked against measurements, and aren't etch rates. They can jump by several eV between coverages, with how well the hole heals. Of about 1,600 whose remaining atoms another calculation also reached, a fifth were over 10% lower with the rest in its lowest known form. RPBE's removal energies can be far below the others'. In one test each on Si, TiN and HfO₂, relaxing the slabs in RPBE at its own volume raised them by 1, 5 and 19% (up to 0.65 eV), which closed under a fifth of that difference. A second search, twice as hard and from another seed, ended over 0.05 eV a cell above or below the first in 3 of 78 plain overlayers, and in 33 of 76 rebuilt layers. Those 33 differed by a median 3% of the mean reaction energy (0.04 eV), and four by over 10%. On the same structures and one k-point, VASP differed from our DFT code by a mean 0.7% in both 173 reaction energies (0.01 eV) and 100 removal energies (0.03 eV). Lower structures can still have been missed. A rebuilt layer's shift of levels depends on the structure that its search ended in, which all the methods share. In 76 such layers a second search moved it by a mean 22% (0.24 eV) in r²SCAN+rVV10, and by up to 2 eV, with a change of sign. It moved 78 plain overlayers' shifts by a mean 4%, and seven of those by 0.05 to 0.5 eV.", "lowest_structure_in_r²SCAN+rVV10": "Back bonds broken in the cell, besides those of the atoms that were exchanged: 4. Added atoms that lie beneath a neighbour: 1. Atoms other than H, N, O, S and halogens that lie over 1.2 Å from the starting places that they best match: 1 Zn (up to 1.3 Å). New bonds among the surface's own atoms: 3 In–O, 2 Ga–O and 2 Zn–O.", "reaction_energies_eV (negative is downhill)": [{"reaction": "O(surface) + 2 HF(g) → 2 F(surface) + H₂O(g)", "mean_from_the_starting_surface": {"r²SCAN+rVV10": -2.07, "RPBE": -1.42, "rev-vdW-DF2": -1.72, "HSE06": -1.75}, "methods_on_its_sign": "they agree", "mean_from_2_to_4_in_the_cell": {"r²SCAN+rVV10": -2.01, "RPBE": -1.43, "rev-vdW-DF2": -1.69, "HSE06": -1.68}}, {"reaction": "O(surface) + F₂(g) → 2 F(surface) + 1/2 O₂(g)", "mean_from_the_starting_surface": {"r²SCAN+rVV10": -5.21, "RPBE": -4.46, "rev-vdW-DF2": -4.72, "HSE06": -4.95}, "methods_on_its_sign": "they agree"}], "taking_off_an_atom": {"about": "The energy to take one atom of the surface into the gas, alone or with ligands from within 5 Å. PET-MAD-S ranked up to 12 unlike atoms that have enough within that reach, mostly with only their own and the nearest others, and DFT relaxed what the easiest of those left behind. That had no further search, so each value is an upper bound on its reaction's energy in this cell. A lone atom was taken from a modified site. Bonds and moves are net changes, since a like atom can drop into the hole. Only these products were tried.", "from_this_surface": [{"leaves_as": "InF₃(g)", "its_unpaired_electrons_in_r²SCAN+rVV10": 0, "energy_eV": {"r²SCAN+rVV10": 5.17, "RPBE": 3.06, "rev-vdW-DF2": 4.31, "HSE06": 4.21}, "methods_on_the_sign": "they agree", "bonds_cut": {"In–O": 3, "Ga–F": 2, "Zn–F": 1}, "its_ligands": "It had 3 of its 3 ligands already.", "atoms_tried": 1, "largest_move_of_the_rest_Å": 0.76}, {"leaves_as": "GaF₃(g)", "its_unpaired_electrons_in_r²SCAN+rVV10": 0, "energy_eV": {"r²SCAN+rVV10": 6.18, "RPBE": 4.34, "rev-vdW-DF2": 5.33, "HSE06": 5.57}, "methods_on_the_sign": "they agree", "bonds_cut": {"Ga–O": 3, "Zn–F": 4}, "net_bonds_gained_by_the_rest": {"Ga–O": 1, "Zn–F": 1}, "its_ligands": "It had 1 of its 3 ligands, and took 2 from other atoms.", "atoms_tried": 5, "largest_move_of_the_rest_Å": 1.02, "with_the_rest_in_its_lowest_known_form": {"about": "Another calculation reached a lower structure of the remaining atoms, by taking GaF₃ off the surface with O replaced by 2 F (4 in the cell), in another structure of that surface. Getting there from this one may take several hops, which weren't calculated.", "energy_eV": {"r²SCAN+rVV10": 5.35, "RPBE": 3.05, "rev-vdW-DF2": 4.42, "HSE06": 4.31}}}, {"leaves_as": "ZnF₂(g)", "its_unpaired_electrons_in_r²SCAN+rVV10": 0, "energy_eV": {"r²SCAN+rVV10": 4.22, "RPBE": 2.32, "rev-vdW-DF2": 3.43, "HSE06": 3.37}, "methods_on_the_sign": "they agree", "bonds_cut": {"Zn–O": 3, "Zn–F": 1, "In–F": 1}, "its_ligands": "It had 2 of its 2 ligands already.", "atoms_tried": 4, "largest_move_of_the_rest_Å": 0.95, "with_the_rest_in_its_lowest_known_form": {"about": "Another calculation reached a lower structure of the remaining atoms, by taking ZnF₂ off the surface with O replaced by 2 F (4 in the cell), in another structure of that surface. Getting there from this one may take several hops, which weren't calculated.", "energy_eV": {"r²SCAN+rVV10": 4.04, "RPBE": 2.44, "rev-vdW-DF2": 3.31, "HSE06": 3.31}}}]}, "the_modified_layer": {"about": "All in r²SCAN+rVV10, as means over each group. For the surface's own atoms, two numbers are the values before and after the modification. Bonds are judged by distance. A back bond joins two of the starting surface's atoms, other than H and terminal groups, and counts as broken once it's 25% longer or another atom has gone into it. ICOHP (more negative for a stronger covalent bond, and not a bond energy) and the bond order ICOBI come from our DFT code's own, still provisional projection, and compare only between bonds of the same elements. Bader's charges are left out where their basins are in doubt. Löwdin's depend on the projection, and show only trends.", "added_atoms": [{"atoms": "2 F, bonded to 2 Zn", "height_over_those_Å": 1.13, "Bader_charge_e": -0.74, "Löwdin_charge_e": -0.71, "F–Zn": {"length_Å": 1.931, "range_Å": [1.89, 1.96], "ICOHP_eV": -1.69, "ICOBI": 0.19}}, {"atoms": "2 F, bonded to 1 Ga and 1 In", "height_over_those_Å": 1.12, "Bader_charge_e": -0.74, "Löwdin_charge_e": -0.46, "F–In": {"length_Å": 2.143, "ICOHP_eV": -3.22, "ICOBI": 0.32}, "F–Ga": {"length_Å": 1.892, "ICOHP_eV": -4.86, "ICOBI": 0.44}}, {"atoms": "1 F, bonded to 1 Ga and 1 In, with at least one of those over 0.6 Å above it", "height_over_those_Å": 0.35, "Bader_charge_e": -0.76, "Löwdin_charge_e": -0.47, "F–In": {"length_Å": 2.145, "ICOHP_eV": -3.15, "ICOBI": 0.31}, "F–Ga": {"length_Å": 1.917, "ICOHP_eV": -4.53, "ICOBI": 0.4}}, {"atoms": "1 F, bonded to 1 Ga", "height_over_those_Å": 1.34, "Bader_charge_e": -0.73, "Löwdin_charge_e": -0.5, "F–Ga": {"length_Å": 1.743, "ICOHP_eV": -7.22, "ICOBI": 0.7}}, {"atoms": "1 F, bonded to 1 Ga and 1 Zn", "height_over_those_Å": 0.5, "Bader_charge_e": -0.77, "Löwdin_charge_e": -0.54, "F–Zn": {"length_Å": 2.103, "ICOHP_eV": -0.95, "ICOBI": 0.1}, "F–Ga": {"length_Å": 1.824, "ICOHP_eV": -5.89, "ICOBI": 0.51}}, {"atoms": "1 F, bonded to 1 In and 1 Zn", "height_over_those_Å": 1.14, "Bader_charge_e": -0.73, "Löwdin_charge_e": -0.57, "F–In": {"length_Å": 2.045, "ICOHP_eV": -4.55, "ICOBI": 0.46}, "F–Zn": {"length_Å": 2.066, "ICOHP_eV": -1.11, "ICOBI": 0.14}}], "lowest_and_highest_added_atom_over_the_starting_top_Å": [-2.61, -0.12], "mean_distance_to_the_nearest_like_added_atom_Å": {"F": 3.12}, "the_surface's_atoms": [{"atoms": "3 Ga, bonded to 1 F of the added atoms", "rise_Å": 0.1, "Bader_charge_e": [1.93, 1.99], "change_of_Löwdin_charge_e": 0.08, "back_bonds_an_atom": {"before": 4.0, "kept": 2.7, "broken": 0.7, "lost_in_the_exchange": 0.7, "new": {"O": 0.3}}, "kept_back_bonds": {"to": "O", "length_Å": [1.866, 1.862], "ICOHP_eV": [-5.83, -5.97], "ICOBI": [0.614, 0.628]}}, {"atoms": "1 Ga, bonded to 2 F of the added atoms", "rise_Å": -0.62, "Bader_charge_e": [1.89, 2.03], "change_of_Löwdin_charge_e": 0.1, "back_bonds_an_atom": {"before": 4.0, "kept": 3.0, "lost_in_the_exchange": 1.0}, "kept_back_bonds": {"to": "O", "length_Å": [1.895, 1.918], "ICOHP_eV": [-5.37, -5.34], "ICOBI": [0.574, 0.561]}}, {"atoms": "1 In, bonded to 1 F of the added atoms", "rise_Å": 0.01, "Bader_charge_e": [1.92, 1.99], "change_of_Löwdin_charge_e": 0.07, "back_bonds_an_atom": {"before": 4.0, "kept": 4.0}, "kept_back_bonds": {"to": "O", "length_Å": [2.092, 2.148], "ICOHP_eV": [-4.69, -4.15], "ICOBI": [0.578, 0.504]}}, {"atoms": "1 In, bonded to 3 F of the added atoms", "rise_Å": -0.47, "Bader_charge_e": [1.84, 2.08], "change_of_Löwdin_charge_e": 0.12, "back_bonds_an_atom": {"before": 4.0, "kept": 2.0, "lost_in_the_exchange": 2.0, "new": {"O": 1.0}}, "kept_back_bonds": {"to": "O", "length_Å": [2.184, 2.174], "ICOHP_eV": [-3.42, -3.49], "ICOBI": [0.43, 0.413]}}, {"atoms": "2 Zn, bonded to 1 F of the added atoms", "rise_Å": 0.11, "Bader_charge_e": [1.3, 1.38], "change_of_Löwdin_charge_e": 0.05, "back_bonds_an_atom": {"before": 3.0, "kept": 2.0, "lost_in_the_exchange": 1.0, "new": {"O": 1.0}}, "kept_back_bonds": {"to": "O", "length_Å": [1.936, 1.924], "ICOHP_eV": [-1.97, -1.99], "ICOBI": [0.258, 0.264]}}, {"atoms": "2 Zn, bonded to 2 F of the added atoms", "rise_Å": 0.27, "Bader_charge_e": [1.28, 1.41], "change_of_Löwdin_charge_e": 0.06, "back_bonds_an_atom": {"before": 3.5, "kept": 2.5, "lost_in_the_exchange": 1.0, "new": {"O": 0.5}}, "kept_back_bonds": {"to": "O", "length_Å": [1.976, 2.086], "ICOHP_eV": [-1.73, -1.31], "ICOBI": [0.236, 0.173]}}], "broken_back_bonds_in_the_cell": 4}, "levels_eV": {"about": "The edges are the highest filled and lowest empty levels on the mesh, from the vacuum over the top face. The whole slab's are often states of its untreated back, so the upper half's take only levels with a third or more of their weight above about the starting slab's middle, and can jump by 1 eV or more as a level crosses that share. They are a thin slab's, which may be surface states, and aren't the bulk's ionisation energy or electron affinity.", "edges": {"r²SCAN+rVV10": {"before": {"whole_slab": [-7.22, -5.3], "upper_half": [-7.22, -5.3]}, "after": {"whole_slab": [-7.97, -5.96], "upper_half": [-8.29, -5.96]}}, "HSE06": {"before": {"whole_slab": [-8.01, -4.99], "upper_half": [-8.01, -4.99]}, "after": {"whole_slab": [-8.75, -5.69], "upper_half": [-9.18, -5.69]}}}, "rise_of_the_vacuum_level_over_the_held_atoms'_potential": {"r²SCAN+rVV10": 0.66, "RPBE": 0.67, "rev-vdW-DF2": 0.67, "HSE06": 0.69}}, "other_structures": {"others_that_r²SCAN+rVV10_relaxed_to_within_0.01_to_0.2_eV_a_cell": 6, "some_with_other_sites_or_bonds (which needn't be the next lowest)": [{"r²SCAN+rVV10_energy_above_this_one_eV_a_cell": 0.04, "added_atoms": "2 F bonded to 1 Ga and 1 In; 2 F bonded to 2 Zn; 1 F bonded to 1 Ga; 1 F bonded to 1 Ga and 1 Zn; 1 F bonded to 1 Ga and 1 Zn, with at least one of those over 0.6 Å above it; 1 F bonded to 1 In and 1 Zn. Broken bonds of the surface's own: 3. New ones: 3."}, {"r²SCAN+rVV10_energy_above_this_one_eV_a_cell": 0.14, "added_atoms": "2 F bonded to 1 Ga; 2 F bonded to 1 Ga and 1 In; 2 F bonded to 2 Zn; 1 F bonded to 1 Ga and 1 In, with at least one of those over 0.6 Å above it; 1 F bonded to 1 In and 1 Zn. Broken bonds of the surface's own: 1. New ones: 2."}]}, "structure": {"about": "Relaxed in r²SCAN+rVV10, in Cartesian Å, and without its 47 deepest atoms.", "cell": [[10.829, 0.0, 0.0], [0.318, 10.751, 0.0], [0.0, 0.0, 31.0]], "added": ["F 10.08 9.87 13.23", "F 0.85 3.93 12.88", "F 6.23 9.86 12.77", "F 2.44 0.70 12.60", "F 3.76 3.67 12.22", "F 8.90 2.32 12.22", "F 3.05 8.78 11.71", "F 1.31 6.49 10.74"], "others": ["O 7.31 5.02 12.73", "O 10.30 6.41 12.72", "Ga 8.50 6.24 12.22", "Zn 10.38 8.23 12.19", "Zn 9.59 0.38 11.80", "In 2.00 2.52 11.77", "Ga 7.84 3.70 11.64", "Ga 0.22 5.14 11.55", "O 8.38 7.92 11.54", "Ga 7.23 9.36 11.43", "Zn 1.89 10.25 11.16", "O 0.41 1.25 11.13", "O 9.24 4.92 10.87", "O 6.44 2.78 10.86", "O 8.30 10.72 10.77", "O 10.98 9.34 10.77", "Ga 4.72 3.32 10.66", "O 1.16 3.98 10.33", "O 3.53 1.97 10.25", "Zn 4.18 8.65 10.20", "O 6.09 8.59 10.15", "O 4.36 4.68 9.52", "In 7.32 1.41 9.41", "In 10.66 2.16 9.39", "O 2.89 10.22 9.37", "O 8.79 3.00 9.26", "O 7.20 5.71 9.23", "In 2.42 5.45 9.23", "Ga 10.27 9.30 9.10", "Ga 7.13 7.53 9.07", "O 3.33 7.40 8.92", "Ga 8.81 4.87 8.87", "Ga 2.87 1.18 8.74", "O 9.85 0.30 8.50", "O 8.78 8.28 8.42", "Zn 5.83 4.63 8.20", "O 10.41 5.44 8.20", "O 1.44 2.19 8.13", "O 6.60 0.11 7.99", "Zn 2.42 8.98 7.97", "O 6.47 2.80 7.96", "O 0.56 8.52 7.84"]}, "beyond_DFT": {"method": "The RPA is exact exchange and the random-phase approximation's correlation on PBEsol's orbitals, in our DFT code, as single points without spin on the r²SCAN+rVV10 structures, and rSE adds renormalised single excitations. The slabs have one shifted k-point, or 2×2 where that needed a large correction, and 10 Å or more of vacuum, and the response a cutoff of 200 eV, with our DFT code's own corrections for the mesh and that cutoff. A 2×2 mesh moved three such energies by at most 2%, and six with large corrections by 1 to 22% (about 0.02 eV at most). 400 eV moved three on Si(100) by about 1%. These values haven't been checked against measurements.", "k_mesh": "1×1", "reaction": "O(surface) + 2 HF(g) → 2 F(surface) + H₂O(g)", "mean_from_the_starting_surface_eV": {"RPA": -1.81, "RPA+rSE": -2.03}}, "run_times": ["r²SCAN+rVV10 relaxation of the starting surface in our DFT code, with other functionals' single points (93 atoms): 1,005 s on 16 vCPUs (Intel Xeon).", "r²SCAN+rVV10 relaxations of a gas in our DFT code, with other functionals' single points, 7 runs (2 to 4 atoms): 88 to 1,851 s each on 8 vCPUs (AMD EPYC, Intel Xeon).", "relaxations with the treatment undone, on the learned potential PET-MAD-S (1.6): 167 s on 16 vCPUs (Intel Xeon).", "HSE06 single points in our DFT code, from r²SCAN+rVV10's states (93 atoms): 36 s on one H200.", "basin hopping on the learned potentials PET-MAD-XS and PET-MAD-S (1.6), 2 runs (97 atoms): 957 to 1,213 s each on 16 vCPUs (AMD EPYC, Intel Xeon).", "random changes to structures, with no calculation: 6 s on 4 vCPUs (Intel Xeon).", "relaxations with a learned potential, and not DFT, 2 runs (97 atoms): 2 to 30 s each on one shared H100.", "r²SCAN+rVV10 relaxations of a coverage's candidates in our DFT code, with other functionals' single points, 2 runs (97 atoms): 1,197 to 1,820 s each on 16 vCPUs (AMD EPYC, Intel Xeon).", "r²SCAN+rVV10 relaxations of the surfaces that products leave behind, in our DFT code, with other functionals' single points (93 atoms): 2,678 s on 16 vCPUs (AMD EPYC 9755).", "HSE06 single points in our DFT code, from r²SCAN+rVV10's states (97 atoms): 118 s on one H100.", "the RPA on PBEsol's orbitals, in our DFT code, 2 runs (3 to 97 atoms): 14 to 57 s each on one H100.", "the RPA on PBEsol's orbitals, in our DFT code, 2 runs (2 to 93 atoms): 10 to 44 s each on one H200."]}